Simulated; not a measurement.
{"formula": "CuCrP2Se6", "space_group": "C2", "property": "magnetic ground state among collinear orders", "method": {"name": "r²SCAN+rVV10", "program": "dft", "known_error": "On insulators without a U in our tests, it told rightly whether a magnet has a net moment or is an antiferromagnet in 124 of 135, missed measured ordered moments by 0.4 μB on average, and gave an order to 9 of 22 that really have none. Its competing phases and elements may have used one too. Put on one zero, their energies agreed within 0.13 meV per atom in nine of ten, but about one magnetic run in fifty ended in another state."}, "notes": ["The moments are spins alone, and a site's is that within a sphere whose radius is about 0.4 of its atom's shortest bond.", "Without a U, the gap in r²SCAN+rVV10 of a compound with moments on an open d shell can be several times too narrow."], "caution": "Some of these results are doubtful; see the notes after them.", "structure": {"cell": {"a": 6.205, "b": 10.751, "c": 6.946, "beta": 106.89}, "sites": [["Cu", "2a", 0, 0, 0], ["Cr", "2a", 0, 0.6597, 0], ["P", "4c", 0.0536, 0.3269, 0.1654], ["Se", "4c", 0.2347, 0.8205, 0.2441], ["Se", "4c", 0.2422, 0.502, 0.246], ["Se", "4c", 0.2383, 0.658, 0.7549]], "relaxed_in": "r²SCAN+rVV10", "starting_structure": "a calculated one from the Materials Project"}, "values": {"magnetic_order": "ferromagnetic", "kind_of_order_is_decided_in_this_method": false, "net_moment_μB_per_formula_unit": 3.0, "magnetisation_T": 0.16, "site_moments_μB": {"Cr": 2.92}, "list_of_orders": [{"order": "spins opposed in none of the Cr–Cr pairs at 6.21 Å and all at 6.95 Å", "energy_meV_per_magnetic_atom": -0.3}, {"order": "spins opposed in none of the Cr–Cr pairs at 6.21 Å and half at 6.95 Å", "energy_meV_per_magnetic_atom": -0.2}, {"order": "parallel spins", "energy_meV_per_magnetic_atom": 0}, {"order": "spins opposed in 1/3 of the Cr–Cr pairs at 6.21 Å and none at 6.95 Å", "energy_meV_per_magnetic_atom": 7.4}]}, "ground_state": {"method": "r²SCAN+rVV10", "program": "dft", "energy_above_hull_meV_per_atom": 0}, "notes_on_the_results": {"notes": ["By their coarse meshes of k-points, the list's energies can be several meV off.", "The magnetic order is undecided, since the lowest states are too close to rank with confidence. One of them has opposed spins and no net moment, and the values are for another.", "No state is clearly lower than this one, of those found from nine collinear starts. The list's distances and energies, per Cr, are from rougher runs with fewer k-points, on the structure relaxed from parallel spins. With the full k-points, and relaxed only where that promised a gain, the best other state lies 0.3 meV per Cr lower. That is so slight that parallel spins are shown by convention. The gap depends on the order: in r²SCAN+rVV10 and on the same k-points, another state, with opposed spins and no net moment, has a gap that is 0.18 eV wider. The list leaves out further states, from +14.1 up."]}}